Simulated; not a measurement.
{"material": "amorphous Ti₅₆Si₂₁Zr₁₇Ge₆ oxide", "family": "optical oxide films and glasses", "design": {"base": "Ti", "second": "Ge", "second_percent": 6, "third": "Si", "third_percent": 21, "fourth": "Zr", "fourth_percent": 17}, "nominal_atomic_percent": {"Ge": 2.0, "O": 66.67, "Si": 7.0, "Ti": 18.67, "Zr": 5.67}, "method": "One cell of this glass, which learned potentials quenched from the melt and DFT then relaxed. One cell's values scatter about the glass's. Springs kept the hot anions from pairing. So fast a quench leaves more disorder than a real glass has, and the composition may really crystallise or unmix. VASP then calculated the cells in r²SCAN+rVV10 at one k-point, without spin. A cell counts as relaxed if no force is over 0.15 eV/Å. A learned potential proposes how the ions follow a strain or a field, and directions in which it slides are pinned. That can leave one cell's modulus a fifth too high. The moduli are Voigt's averages, an upper bound. Neighbours are counted within 1.32 times the cation's usual distance to its three nearest anions, and their means are over the cations. The mean bond length averages each kind of bond's median. The formation energy is from the elements' crystals and molecules, whose runs had their own cutoff and k-meshes, with no correction. The electrons' responses are plain r²SCAN's. The spectrum is of independent electrons on a finer mesh, with the empty bands raised by HSE06's shift. Tauc's line is fitted where α is 30,000 to 200,000 per cm, and no gap is given where it ends well below the cells' lowest transitions. The index is at 633 nm, from ε∞ in a finite field, with that spectrum's dispersion.", "check_against_measurements": {"summary": "Against measurements on dense films and bulk glasses of oxides and oxynitrides, this method's mean error, and its root-mean-square error in a change, were: density 1% low and 5% (45 cases); Young's modulus 18% low and 21% (29 cases); index 1% high and 3% (34 cases); dielectric constant κ 3% low and 37% (76 cases); Tauc gap 13% low and 23% (31 cases, and 1 with no value). Over amorphous materials of all sorts, they were 1% high and 2% for 50 bond lengths, and 1% high and 13% for 53 coordination numbers. No formation energy or thermal conductivity was compared.", "properties": {"density": {"bar": "met", "least_change_taken_as_resolved": "12%"}, "Young's modulus": {"bar": "missed, with an error in a change of 21% (23% among films), against a bar of 11% and 64% for predicting no change", "least_change_taken_as_resolved": "26%"}, "refractive index": {"bar": "missed, with an error in a change of 4.1% among films, against a bar of 3.5% and 19% for predicting no change", "least_change_taken_as_resolved": "7%"}, "dielectric constant κ": {"bar": "missed, with an error in a change of 37% (45% among films), against a bar of 15% and 90% for predicting no change", "least_change_taken_as_resolved": "57%"}, "Tauc gap": {"bar": "missed, with an error in a change of 23%, against a bar of 9% and 39% for predicting no change", "least_change_taken_as_resolved": "26%"}, "mean bond length": {"bar": "missed, with an error in a change of 2.7% among films, against a bar of 2% and 22% for predicting no change", "least_change_taken_as_resolved": "4%"}, "mean coordination number": {"bar": "missed, with an error in a change of 13% (15% among films), against a bar of 10% and 69% for predicting no change", "least_change_taken_as_resolved": "17%"}}}, "atoms_in_the_cell": {"Ge": 2, "O": 66, "Si": 7, "Ti": 19, "Zr": 5}, "density_g_per_cm3": 3.689, "youngs_modulus_gpa": 91.649, "mean_coordination": 5.152, "mean_bond_length_angstrom": 1.91, "formation_energy_ev_per_atom": -3.154, "static_dielectric_constant": 18.26, "refractive_index": 2.07, "tauc_gap_ev": 4.278, "bulk_modulus_gpa": 79.272, "shear_modulus_gpa": 35.053, "electronic_dielectric_constant": 4.092, "hse06_gap_between_levels_at_gamma_ev": 4.191, "failures": [], "structure_from_the_learned_potential": {"cubic_cell_side_angstrom": 10.78, "positions_angstrom": {"Ge": [[6.827, 1.498, 5.107], [2.497, 0.329, 1.308]], "O": [[5.902, 5.671, 5.032], [1.333, 0.18, 10.772], [9.394, 4.198, 2.627], [4.015, 4.63, 6.622], [10.551, 8.457, 5.435], [1.912, 9.56, 8.095], [5.768, 6.274, 7.721], [5.217, 7.526, 2.281], [3.291, 1.558, 6.81], [4.335, 9.672, 7.15], [9.29, 6.819, 3.792], [9.276, 1.406, 10.467], [10.234, 0.301, 7.517], [5.577, 0.189, 5.47], [2.919, 5.426, 8.915], [1.35, 10.347, 5.491], [4.456, 4.317, 0.281], [7.087, 2.272, 9.767], [4.691, 4.33, 2.805], [4.63, 1.677, 10.653], [10.433, 2.265, 4.178], [3.657, 8.561, 9.643], [7.422, 8.72, 3.606], [5.535, 6.611, 10.73], [10.513, 6.033, 1.372], [3.099, 6.63, 1.268], [6.443, 2.604, 1.661], [1.386, 4.429, 2.767], [8.288, 5.528, 8.919], [8.169, 7.27, 1.027], [10.472, 8.48, 8.263], [0.469, 2.325, 1.545], [7.042, 5.668, 2.935], [7.478, 1.15, 6.74], [5.389, 0.657, 8.466], [5.09, 7.999, 5.051], [7.738, 0.501, 3.977], [3.05, 1.942, 1.817], [9.877, 9.971, 3.123], [8.657, 6.715, 6.332], [7.706, 7.849, 9.365], [9.298, 3.226, 8.019], [9.676, 3.909, 10.533], [8.09, 10.263, 1.46], [7.554, 4.696, 0.604], [3.186, 6.13, 4.624], [5.532, 2.804, 5.072], [0.224, 5.807, 5.498], [8.843, 1.869, 2.076], [9.821, 9.616, 10.575], [2.87, 9.332, 3.924], [1.187, 7.284, 3.429], [6.079, 9.354, 0.116], [3.719, 9.905, 1.296], [7.667, 10.419, 8.923], [1.237, 7.034, 10.183], [1.515, 4.493, 0.012], [1.018, 8.761, 1.307], [7.796, 3.041, 4.342], [1.299, 0.227, 2.68], [2.051, 3.658, 5.06], [6.95, 8.736, 7.021], [3.255, 1.542, 4.335], [3.233, 7.422, 7.165], [5.117, 3.288, 8.551], [0.198, 5.192, 8.62]], "Si": [[3.36, 8.76, 8.069], [5.525, 1.955, 9.359], [9.879, 6.962, 5.308], [1.468, 5.545, 9.561], [9.133, 2.777, 3.408], [8.234, 10.018, 3.079], [9.553, 4.486, 8.97]], "Ti": [[4.619, 5.766, 1.433], [7.454, 7.136, 7.638], [6.223, 10.416, 7.242], [3.638, 2.859, 5.77], [0.208, 4.075, 1.152], [6.184, 4.309, 3.929], [4.657, 2.844, 1.281], [0.256, 9.587, 6.978], [7.902, 9.418, 10.396], [6.224, 7.387, 3.763], [4.636, 8.534, 0.512], [7.965, 2.797, 0.573], [1.285, 7.065, 1.594], [8.823, 6.027, 2.272], [4.538, 4.954, 8.321], [1.101, 9.306, 3.878], [1.583, 5.41, 4.368], [4.33, 6.582, 5.921], [7.361, 6.271, 10.523]], "Zr": [[0.826, 8.996, 9.892], [10.197, 0.358, 1.251], [3.454, 10.615, 5.424], [1.543, 2.382, 3.43], [8.842, 1.34, 8.465]]}}, "structure_relaxed_by_dft": {"cubic_cell_side_angstrom": 10.754, "positions_angstrom": {"Ge": [[6.812, 1.496, 5.12], [2.51, 0.35, 1.293]], "O": [[5.927, 5.665, 4.961], [1.358, 0.164, 10.72], [9.256, 4.072, 2.468], [4.045, 4.593, 6.586], [10.477, 8.401, 5.355], [1.893, 9.495, 8.017], [5.764, 6.306, 7.665], [5.17, 7.607, 2.294], [3.283, 1.543, 6.793], [4.351, 9.655, 7.202], [9.185, 6.63, 3.744], [9.288, 1.418, 10.468], [10.218, 0.269, 7.51], [5.558, 0.2, 5.503], [2.918, 5.428, 8.884], [1.329, 10.305, 5.46], [4.486, 4.319, 0.388], [7.129, 2.344, 9.853], [4.553, 4.322, 2.908], [4.756, 1.675, 0.013], [10.408, 2.267, 4.175], [3.559, 8.526, 9.653], [7.463, 8.662, 3.627], [5.488, 6.608, 10.728], [10.447, 5.992, 1.359], [3.089, 6.613, 1.314], [6.489, 2.854, 1.856], [1.332, 4.401, 2.758], [8.273, 5.549, 8.866], [8.126, 7.308, 0.987], [10.451, 8.405, 8.208], [0.446, 2.289, 1.538], [6.838, 5.678, 2.753], [7.472, 1.162, 6.754], [5.392, 0.78, 8.46], [5.1, 8.018, 5.054], [7.715, 0.471, 4.001], [3.023, 1.975, 1.812], [9.867, 9.946, 3.113], [8.619, 6.677, 6.275], [7.678, 7.869, 9.309], [9.25, 3.224, 7.963], [9.674, 3.889, 10.47], [8.054, 10.193, 1.46], [7.635, 4.784, 0.578], [3.186, 6.136, 4.601], [5.511, 2.79, 5.028], [0.227, 5.774, 5.479], [8.793, 1.749, 2.1], [9.802, 9.598, 10.502], [2.862, 9.258, 3.93], [1.136, 7.235, 3.405], [6.034, 9.319, 0.063], [3.733, 9.905, 1.33], [7.63, 10.44, 8.929], [1.213, 7.0, 10.161], [1.526, 4.471, 0.002], [0.988, 8.737, 1.292], [7.794, 3.022, 4.37], [1.312, 0.212, 2.667], [2.063, 3.641, 5.026], [6.997, 8.773, 6.986], [3.254, 1.488, 4.315], [3.27, 7.377, 7.146], [5.151, 3.376, 8.674], [0.204, 5.168, 8.571]], "Si": [[3.349, 8.714, 8.059], [5.573, 2.014, 9.432], [9.826, 6.89, 5.228], [1.464, 5.524, 9.522], [9.088, 2.712, 3.398], [8.222, 9.983, 3.087], [9.518, 4.485, 8.91]], "Ti": [[4.633, 5.771, 1.519], [7.451, 7.151, 7.578], [6.208, 10.421, 7.287], [3.638, 2.83, 5.736], [0.231, 4.043, 1.148], [6.17, 4.262, 3.829], [4.694, 2.865, 1.394], [0.214, 9.52, 6.917], [7.876, 9.402, 10.391], [6.213, 7.379, 3.747], [4.6, 8.514, 0.527], [8.077, 2.849, 0.637], [1.259, 7.038, 1.576], [8.723, 5.962, 2.142], [4.535, 4.982, 8.267], [1.086, 9.259, 3.865], [1.588, 5.387, 4.353], [4.371, 6.567, 5.874], [7.309, 6.315, 10.443]], "Zr": [[0.841, 8.968, 9.834], [10.197, 0.314, 1.238], [3.458, 10.55, 5.416], [1.535, 2.347, 3.429], [8.849, 1.338, 8.45]]}}, "run_times": ["melt and quench on the learned potential PET-MAD-S 1.6 (with VASP's single points, to correct its pressure), 6 runs (99 to 102 atoms): 6,734 to 10,673 s each on 4 vCPUs (AMD EPYC).", "r²SCAN+rVV10 relaxation in VASP, 6 runs (99 to 102 atoms): 1,105 to 4,329 s each on 16 vCPUs (AMD EPYC, Intel Xeon).", "r²SCAN response to a field in VASP, 4 runs (99 to 102 atoms): 1,321 to 2,678 s each on 16 vCPUs (AMD EPYC).", "r²SCAN+rVV10 force constants in VASP, 4 runs (99 to 102 atoms): 1,000 to 1,844 s each on 16 vCPUs (AMD EPYC, Intel Xeon).", "r²SCAN+rVV10 elastic constants in VASP, 6 runs (99 to 102 atoms): 1,814 to 4,927 s each on 16 vCPUs (AMD EPYC, Intel Xeon).", "HSE06 levels in VASP, 4 runs (99 to 102 atoms): 163 to 270 s each on 16 vCPUs (AMD EPYC, Intel Xeon).", "r²SCAN optical spectrum in VASP, 4 runs (99 to 102 atoms): 559 to 922 s each on 16 vCPUs (AMD EPYC)."]}